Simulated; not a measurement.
{"formula": "KTl2Pb2Br7", "space_group": "Imm2", "property": "relaxed structure and formation energy", "method": {"name": "r²SCAN+rVV10", "program": "dft"}, "notes": ["A learned potential took the relaxation's first steps, and DFT finished it. No distortion of lower symmetry was looked for, except any that an order of spins or orbitals brings, so the crystal may be unstable against one.", "The values with spin–orbit coupling rest on a further run, with no atom moved. All the others leave it out. In our tests on four compounds of Pb, formation energies lay 0.12 eV per atom below measured enthalpies on average without the coupling, and 0.03 below with it.", "The hull is built from a list of measured and predicted phases of these elements, in the same method. Most of those were relaxed by a learned potential and then loosely by DFT, which in a few left the potential's cell as it was.", "Without spin–orbit coupling, which lowers free atoms of Tl, Pb, Bi and Po, the cohesive energy is too high.", "A label such as Br1 counts that element's sites, in the structure's order.", "The formation energy is relative to bcc K, hcp Tl, fcc Pb and solid Br₂.", "Our list of phases has no other structure of this formula, so none was compared.", "Without spin–orbit coupling, the gap in r²SCAN+rVV10 of a halide of Tl or Pb is typically about 10% too narrow.", "With spin–orbit coupling a gap in r²SCAN+rVV10 is usually too narrow, so it needn't be nearer the real one than the gap without."], "values": {"formation_energy_eV_per_atom": -1.097, "energy_above_hull_meV_per_atom": 94, "cohesive_energy_eV_per_atom": 2.95, "band_gap_eV": 2.59, "gap_is_direct": false, "least_direct_gap_eV": 3.1, "density_g_per_cm3": 5.18, "volume_Å3_per_atom": 37.97, "magnetic_order": "none", "formation_energy_with_spin_orbit_eV_per_atom": -1.025, "band_gap_with_spin_orbit_eV": 1.98, "least_direct_gap_with_spin_orbit_eV": 2.47, "dimensions_of_bonding": 3, "is_polar": true, "nearest_neighbours_Å": {"Pb–Br": 2.84, "Tl–Br": 3.23, "K–Br": 3.38}, "neighbours": {"K": "8 Br (2 at 3.38, 4 at 3.45 and 2 at 3.64 Å)", "Tl": "7 Br at 3.23 to 3.69 Å", "Pb": "5 Br at 2.84 to 3.02 Å [PbBr₅ trigonal bipyramid]", "Br1": "2 Pb at 2.96 Å (146° apart) and 2 K at 3.38 Å", "Br2": "2 Pb at 2.98 Å (118° apart), 2 Tl at 3.57 Å and 1 K at 3.64 Å", "Br3": "1 Pb at 3.02 Å and 4 Tl (2 at 3.23, 1 at 3.25 and 1 at 3.69 Å)", "Br4": "1 Pb at 2.84 Å, 1 Tl at 3.38 Å and 2 K at 3.45 Å"}, "shortest_distances_of_other_pairs_Å": {"Tl–Pb": 3.84}, "lowest_mixture_of_other_formulas": [{"formula": "Tl3PbBr5", "space_group": "P2_12_12_1", "share_of_atoms": 0.5, "formation_energy_eV_per_atom": -1.0, "structure_is_from": "the Materials Project"}, {"formula": "KPb2Br5", "space_group": "P2_1/c", "share_of_atoms": 0.444, "formation_energy_eV_per_atom": -1.308, "structure_is_from": "the Materials Project"}, {"formula": "KBr", "space_group": "Fm-3m", "share_of_atoms": 0.056, "formation_energy_eV_per_atom": -1.979, "structure_is_from": "the Materials Project"}], "energy_above_that_mixture_meV_per_atom": 94}, "structure": {"cell": {"a": 5.108, "b": 25.996, "c": 6.863}, "sites": [["K", "2a", 0, 0, 0], ["Tl", "4d", 0, 0.2981, 0.514], ["Pb", "4d", 0, 0.391, 0.9486], ["Br", "2b", 0, 0.5, 0.8227], ["Br", "4d", 0, 0.1257, 0.2348], ["Br", "4d", 0, 0.2778, 0.0467], ["Br", "4d", 0, 0.4205, 0.3464]], "relaxed_in": "r²SCAN+rVV10", "before_relaxation": {"source": "a calculated one from the Alexandria database", "space_group": "Imm2", "cell": {"a": 5.09, "b": 26.257, "c": 7.329}, "sites": [["K", "2a", 0, 0, 0], ["Tl", "4d", 0, 0.2987, 0.4922], ["Pb", "4d", 0, 0.3919, 0.9519], ["Br", "2b", 0, 0.5, 0.8137], ["Br", "4d", 0, 0.1248, 0.2398], ["Br", "4d", 0, 0.2792, 0.051], ["Br", "4d", 0, 0.4202, 0.3306]]}}, "notes_on_the_results": {"notes": ["Through its 7 Br, Tl shares a face with 1 Pb, edges with 6 Tl and 1 Pb, and corners with 2 Tl and 4 Pb. Through its 5 Br, Pb shares a face with 1 Tl, an edge with 1 Tl, and corners with 4 Tl and 3 Pb (Pb–Br–Pb 118 to 146°). That count leaves out K.", "No moments survive from a start with parallel spins.", "The band gap is indirect, from a point near k = (0.47, 0.13, 0) to a point near k = (0, 0.85, 0.47). The least direct gap lies at a point near k = (0.03, 0.02, 0.53). Here k is in the reciprocal axes of the conventional cell."], "on_the_method": {"known_error": "On compounds with a large volume per atom in our tests, it missed measured formation enthalpies by 0.06 eV per atom and volumes by 1.7% on average. Its competing phases and elements may have used any of our builds. Put on one zero, their energies agreed within 0.13 meV per atom in nine of ten, but about one magnetic run in fifty ended in another state."}}, "run_times": {"relaxation_and_ground_state": ["The learned potential PET-MAD, first guess at the structure, which DFT may not use (12 atoms): 10 s on 4 vCPUs (AMD EPYC).", "r²SCAN+rVV10 single point, 2 runs (12 atoms): 6 s (15 k-points) and 10 s (25 k-points, spin-polarised) on 4 vCPUs (AMD EPYC).", "r²SCAN+rVV10 relaxation, 2 runs (12 atoms): 10 s (80 k-points, 2 steps) and 19 s (25 k-points, 8 steps) on 16 vCPUs (Intel Xeon).", "r²SCAN+rVV10 single point with band energies (12 atoms, 25 k-points, bands at 37 k-points): 11 s on 16 vCPUs (Intel Xeon).", "r²SCAN+rVV10 single point with band energies, 3 runs (12 atoms, 25 k-points): from 9 s (bands at 11 k-points) to 12 s (bands at 22 k-points) on 4 vCPUs (AMD EPYC), summing to 31 s.", "r²SCAN+rVV10+SOC single point with band energies, 2 runs (12 atoms, 15 k-points): 10 s (with a search for the band edges over many further k-points) and 13 s (bands at 13 k-points) on 16 vCPUs.", "Together these used 21 vCPU-minutes."]}}